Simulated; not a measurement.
{"formula": "La6Au2Zn", "space_group": "Immm", "property": "electric field gradients and quadrupole couplings", "method": {"name": "r²SCAN", "program": "dft", "known_error": "These runs use's own PAW data, which differ from the ground state's."}, "notes": ["The gradients are for atoms at rest. Vzz is the tensor's principal value of largest size. A coupling is the size of eQVzz/h, for the isotope's tabulated quadrupole moment Q (Stone, IAEA, INDC(NDS)-0833, 2021). A site's number counts its element's sites in the structure's order.", "Spin–orbit coupling is left out, which can move the gradients at and beside Au. In our tests it moved some heavy elements' by next to nothing, and Bi's in Bi₂Se₃ by over half."], "caution": "Some of these results are doubtful; see the notes after them.", "values": {"sites": {"La1": {"Vzz_1e21_V_per_m2": 11.8, "asymmetry": 0.66, "isotope": "139La", "quadrupole_coupling_size_MHz": 58.6, "highest_NQR_line_MHz": 12.0}, "La2": {"Vzz_1e21_V_per_m2": 6.82, "asymmetry": 0.73, "isotope": "139La", "quadrupole_coupling_size_MHz": 34.0, "highest_NQR_line_MHz": 6.86}, "La3": {"Vzz_1e21_V_per_m2": -13.2, "asymmetry": 0.45, "isotope": "139La", "quadrupole_coupling_size_MHz": 65.8, "highest_NQR_line_MHz": 13.8}, "Au1": {"Vzz_1e21_V_per_m2": -21.1, "asymmetry": 0.85, "Vzz_axis": "along a", "isotope": "197Au", "quadrupole_coupling_size_MHz": 279, "highest_NQR_line_MHz": 156}, "Au2": {"Vzz_1e21_V_per_m2": -19.6, "asymmetry": 0.81, "Vzz_axis": "along b", "isotope": "197Au", "quadrupole_coupling_size_MHz": 259, "highest_NQR_line_MHz": 143}, "Zn1": {"Vzz_1e21_V_per_m2": 2.18, "asymmetry": 0.42, "isotope": "67Zn", "quadrupole_coupling_size_MHz": 6.42, "highest_NQR_line_MHz": 1.86}, "Zn2": {"Vzz_1e21_V_per_m2": 3.72, "asymmetry": 0.06, "isotope": "67Zn", "quadrupole_coupling_size_MHz": 11.0, "highest_NQR_line_MHz": 3.29}}}, "structure": {"cell": {"a": 10.151, "b": 10.387, "c": 10.611}, "sites": [["La", "8l", 0, 0.3117, 0.2531], ["La", "8m", 0.2089, 0, 0.1637], ["La", "8n", 0.2726, 0.3341, 0], ["Au", "4g", 0, 0.1604, 0], ["Au", "4i", 0, 0, 0.3635], ["Zn", "2b", 0, 0.5, 0.5], ["Zn", "2d", 0.5, 0, 0.5]], "relaxed_in": "r²SCAN", "starting_structure": "a guess, made by putting other elements into a known structure and scaling its cell"}, "ground_state": {"method": "r²SCAN", "program": "dft", "energy_above_hull_meV_per_atom": 62, "magnetic_order": "none"}, "notes_on_the_results": {"notes": ["By Löwdin's projections in the DFT code, Au1's d orbitals hold 9.55 electrons, and dxy + dx²−y² − (dxz + dyz)/2 − dz² is +0.02, with z along the axis of Vzz; Au2's d orbitals hold 9.53 electrons, and dxy + dx²−y² − (dxz + dyz)/2 − dz² is −0.03, with z along the axis of Vzz. These counts move charge from anions to cations, so they compare only between sites with like neighbours, and to about 0.03 electron. A positive imbalance makes Vzz more positive, but uneven p orbitals, which aren't counted, often outweigh it.", "The gradient at Au1 and Au2 is less sure than the known error says. Those of linear gold(I) were 11 to 38% too small, and those of square-planar gold(III) up to 1.9 mm/s off, most of all where the measured one is near zero.", "At La1, La2, La3, Zn1 and Zn2, a coarser mesh of k-points may change the gradient by up to a quarter, or by 0.04 × 10²¹ V/m² where it is small.", "Where the asymmetry is near 1, Vzz's sign and axis say little."]}, "run_times": {"this_property": ["r²SCAN single point with electric field gradients (18 atoms, 7×7×7 k-mesh): 2.1 min on 4 vCPUs (Intel Xeon).", "r²SCAN single point with electric field gradients on a coarser k-mesh as a check (18 atoms, 192 k-points): 2.8 min on 4 vCPUs (Intel Xeon).", "r²SCAN single point (18 atoms, 192 k-points): 76 s on 16 vCPUs (Intel Xeon).", "Together these used 40 vCPU-minutes."]}}